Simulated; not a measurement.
{"formula": "La2AgZn4Al3", "space_group": "P-4m2", "property": "relaxed structure and formation energy", "method": {"name": "r²SCAN", "program": "dft", "known_error": "On alloys and other crystals with few anions or none in our tests, it missed measured formation enthalpies by 0.05 eV per atom and volumes by 1.5% on average. Its competing phases and elements may have used any of our builds. Put on one zero, their energies agreed within 0.13 meV per atom in nine of ten, but about one magnetic run in fifty ended in another state."}, "notes": ["A learned potential took the relaxation's first steps, and DFT finished it. No distortion of lower symmetry was looked for, except any that an order of spins or orbitals brings, so the crystal may be unstable against one.", "The hull is built from a list of measured and predicted phases of these elements, in the same method. Most of those were relaxed by a learned potential and then loosely by DFT, which in a few left the potential's cell as it was.", "In our tests the cohesive energies of 22 transition metals missed by 0.4 eV per atom on average, and a compound carries its elements' errors in proportion.", "The states at the Fermi level are averaged over about 0.1 eV.", "A label such as Zn1 counts that element's sites, in the structure's order.", "The formation energy is relative to double hcp La, fcc Ag, hcp Zn and fcc Al.", "Our list of phases has no other structure of this formula, so none was compared."], "values": {"formation_energy_eV_per_atom": -0.417, "energy_above_hull_meV_per_atom": 39, "cohesive_energy_eV_per_atom": 3.16, "band_gap_eV": 0.0, "states_at_fermi_level_per_eV_per_atom": 0.39, "unenhanced_sommerfeld_coefficient_mJ_per_K2_per_mol_of_atoms": 0.92, "density_g_per_cm3": 5.98, "volume_Å3_per_atom": 20.23, "magnetic_order": "none", "dimensions_of_bonding": 3, "is_polar": false, "nearest_neighbours_Å": {"Zn–Al": 2.51, "Ag–Zn": 2.61, "La–Al": 3.32}, "neighbours": {"La": "6 Al (4 at 3.32 and 2 at 3.49 Å), 8 Zn (4 at 3.35 and 4 at 3.39 Å) and 2 Ag at 3.49 Å", "Ag": "4 Zn at 2.61 Å, 4 Al at 3.09 Å and 4 La at 3.49 Å [distorted cuboctahedron]", "Zn1 and Zn2": "4 Al at 2.58 Å, 4 Zn at 3.09 Å and 4 La at 3.39 Å [distorted cuboctahedron]", "Zn3": "3 Al (1 at 2.51 and 2 at 2.61 Å), 2 Ag at 2.61 Å and 4 La at 3.35 Å", "Al1": "4 Zn at 2.61 Å, 4 Ag at 3.09 Å and 4 La at 3.49 Å [distorted cuboctahedron]", "Al2": "5 Zn (1 at 2.51 and 4 at 2.58 Å) and 4 La at 3.32 Å"}, "lowest_mixture_of_other_formulas": [{"formula": "LaZn2Al2", "space_group": "I4/mmm", "share_of_atoms": 0.75, "formation_energy_eV_per_atom": -0.507, "structure_is_from": "the Materials Project"}, {"formula": "La14Ag51", "space_group": "P-6", "share_of_atoms": 0.125, "formation_energy_eV_per_atom": -0.253, "structure_is_from": "the Materials Project"}, {"formula": "LaZn4", "space_group": "Cmcm", "share_of_atoms": 0.105, "formation_energy_eV_per_atom": -0.372, "structure_is_from": "the Materials Project"}, {"formula": "La2Ag2Zn15", "space_group": "R-3m", "share_of_atoms": 0.02, "formation_energy_eV_per_atom": -0.282, "structure_is_from": "Alexandria"}], "energy_above_that_mixture_meV_per_atom": 39}, "structure": {"cell": {"a": 4.365, "c": 10.622}, "sites": [["La", "2g", 0, 0.5, 0.2561], ["Ag", "1a", 0, 0, 0], ["Zn", "1c", 0.5, 0.5, 0.5], ["Zn", "1d", 0, 0, 0.5], ["Zn", "2g", 0, 0.5, 0.8655], ["Al", "1b", 0.5, 0.5, 0], ["Al", "2g", 0, 0.5, 0.6295]], "relaxed_in": "r²SCAN", "before_relaxation": {"source": "a calculated one from the Alexandria database", "space_group": "P-4m2", "cell": {"a": 4.399, "c": 10.634}, "sites": [["La", "2g", 0, 0.5, 0.2566], ["Ag", "1a", 0, 0, 0], ["Zn", "1c", 0.5, 0.5, 0.5], ["Zn", "1d", 0, 0, 0.5], ["Zn", "2g", 0, 0.5, 0.8652], ["Al", "1b", 0.5, 0.5, 0], ["Al", "2g", 0, 0.5, 0.6296]]}}, "notes_on_the_results": {"notes": ["No lower state came from starting with parallel or opposed spins."]}, "run_times": {"relaxation_and_ground_state": ["The learned potential PET-MAD, first guess at the structure, which DFT may not use (10 atoms): 12 s on 4 vCPUs (Intel Xeon).", "r²SCAN single point, 8 runs (10 atoms): from 13 s (196 k-points, light settings) to 37 s (192 k-points, spin-polarised, light settings) on 4 vCPUs, summing to 3.2 min.", "r²SCAN single point, 4 runs (20 atoms, spin-polarised, light settings): from 16 s (98 k-points) to 26 s (96 k-points) on 16 vCPUs (AMD EPYC), summing to 80 s.", "r²SCAN relaxation, 2 runs (10 atoms): 12 s (432 k-points, 4 steps) and 13 s (196 k-points, 6 steps) on 16 vCPUs (AMD EPYC).", "r²SCAN single point with band energies (10 atoms, 256 k-points, bands at 121 k-points): 14 s on 16 vCPUs (AMD EPYC).", "Together these used 45 vCPU-minutes."]}}